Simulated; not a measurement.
{"material": "Al0.75Sc0.25N with Hf on 12.5% of the cation sites and compensating vacancies on 4.17% of the cation sites, stress-free", "series": ["Wurtzites with 6 Hf on cation sites and 2 cation vacancies, in a cell of 48 formula units, stress-free: the host changes", "Al0.75Sc0.25N with 3n Hf on cation sites and n cation vacancies, in a cell of 48 formula units, stress-free: the number n changes", "Al0.75Sc0.25N with 6 X on cation sites and 2 cation vacancies, in a cell of 48 formula units, stress-free: the element X changes"], "method": "Plane-wave PAW DFT in our DFT code, with static nuclei, in a neutral periodic cell of 48 formula units, Al28Sc12Hf6N48. Structures were searched with the learned potential PET-MAD, which also proposed the steps, and relaxed on r²SCAN+rVV10's forces at the k-point (¼, ¼, ¼). Values in r²SCAN, PBEsol and LDA are each relaxed again in that functional, on its own lattice, and HSE06's are single points on the r²SCAN+rVV10 structures. Energies, gaps and charges are taken on four k-points that include Γ, after a search for lower electronic states, which also tries spin in the main method, and in the others if the gap is narrow. A gap is between the last filled and the first empty level there, a defect's included. The smooth cutoff is centred at 570 eV, or 510 eV in HSE06. The cell's size and c/a are free, and it keeps its hexagonal or cubic shape. The cations are in one fixed quasi-random arrangement. Coordinations are Hoppe's effective ones, with their weighted bond lengths. PET-MAD tried each compensating vacancy or guest anion on each site in turn, separately in each stress-free phase. The layered structure is the wurtzite's own cell, relaxed with each column's mean buckling held at zero, so it needn't be a minimum. Rock salt and zinc blende have a quasi-random arrangement of their own. Two cells' levels are lined up by the mean electrostatic potential at their N atoms. There is no vibrational, surface or interface energy.", "known_errors": ["The checks against measurements give mean differences, for r²SCAN+rVV10 unless another method is named. Our marks were set beforehand. A value's is in brackets, and changes between compositions or stresses have to be within 50% of their size, with 80% going the right way.", "The lattice constant a, against AlScN and GaScN films: 0.8% off on 13 values (mark 1%); the changes are 31% off; 9 of 9 go the right way. This met our marks.", "The ratio c/a, against AlScN, AlBN, GaScN and ZnMgO films: 0.9% off on 20 values (mark 1.5%); the changes are 33% off; 12 of 12 go the right way. This met our marks.", "The HSE06 gap, against AlScN, AlBN, AlYN and ZnMgO films: 12% off on 13 values (mark 10%); the changes are 39% off; 7 of 8 go the right way. This missed our marks.", "The dopant's share past which rock salt is lower than wurtzite, against where it first appears in films: 33% off on 4 values (mark 25%). This missed our marks. It's 49% against 35 to 40% in AlScN, 37% against 58% in ZnMgO, and 19% against 30% in AlCrN.", "Other dopants weren't checked, nor the effects of vacancies or strain.", "VASP's r²SCAN+rVV10 differs by 1% on 7 energies (of 339 meV per formula unit on average).", "In undoped crystals, on 33 energies (of 350 meV per formula unit on average), the differences from the RPA are 3% for r²SCAN+rVV10, 5% for r²SCAN, 9% for PBEsol, 6% for LDA and 4% for HSE06.", "A doped cell's stress-free phases are searched twice, the second time harder. So a lower form may remain.", "Another quasi-random arrangement of the dopants changed 36 energies between phases by 5% on average, and 27 meV per formula unit at most."], "energy_over_the_wurtzite_phase_meV_per_formula_unit": {"layered hexagonal (held flat)": {"r²SCAN+rVV10": 61.1, "r²SCAN": 68.2, "PBEsol": 33.4, "LDA": 29.1, "HSE06": 60.1, "methods_agree_on_the_sign": "yes"}, "rock salt": {"r²SCAN+rVV10": 52.6, "r²SCAN": 95.8, "PBEsol": -10.9, "LDA": -30.3, "HSE06": 66.1, "methods_agree_on_the_sign": "no"}, "zinc blende": {"r²SCAN+rVV10": 160.4, "r²SCAN": 154.4, "PBEsol": 151.2, "LDA": 160.6, "HSE06": 160.9, "methods_agree_on_the_sign": "yes"}}, "lowest_of_these": {"r²SCAN+rVV10": "wurtzite", "r²SCAN": "wurtzite", "PBEsol": "rock salt", "LDA": "rock salt", "HSE06": "wurtzite"}, "changes": {"from": "AlN with Sc on 25% of the cation sites, stress-free", "the layered hexagonal (held flat) phase's energy over the wurtzite phase's, in meV per formula unit": {"r²SCAN+rVV10": -50.5, "r²SCAN": -54.1, "PBEsol": -41.4, "LDA": -37.3, "HSE06": -49.6, "methods_agree_on_the_sign": "yes"}, "the rock salt phase's energy over the wurtzite phase's, in meV per formula unit": {"r²SCAN+rVV10": -105.1, "r²SCAN": -106.6, "PBEsol": -85.4, "LDA": -83.7, "HSE06": -94.2, "methods_agree_on_the_sign": "yes"}, "the zinc blende phase's energy over the wurtzite phase's, in meV per formula unit": {"r²SCAN+rVV10": 60.6, "r²SCAN": 55.5, "PBEsol": 57.8, "LDA": 64.1, "HSE06": 57.2, "methods_agree_on_the_sign": "yes"}, "the wurtzite phase's gap, in eV": {"r²SCAN+rVV10": -0.98, "r²SCAN": -0.99, "PBEsol": -0.93, "LDA": -0.95, "HSE06": -1.06, "methods_agree_on_the_sign": "yes"}, "the wurtzite phase's last filled and first empty levels, in eV": {"HSE06": [0.78, -0.28]}}, "phases": {"wurtzite": {"search": "PET-MAD relaxed 219 starts, of which 154 kept this phase, and r²SCAN+rVV10 refined 8.", "r²SCAN+rVV10": {"a_A": 3.331, "c_A": 4.833, "c_over_a": 1.451, "mean_u": 0.4185, "least_and_most_buckling_of_a_column_A": [0.07, 0.54], "volume_per_cation_site_A3": 23.22, "by_element": {"Al": {"coordination": 4.0, "bond_A": 1.905, "bader_charge_e": 2.5}, "Hf": {"coordination": 4.4, "bond_A": 2.087, "bader_charge_e": 2.36}, "Sc": {"coordination": 4.1, "bond_A": 2.096, "bader_charge_e": 1.89}, "N": {"coordination": 3.6, "bond_A": 1.957, "bader_charge_e": -2.22}}}, "r²SCAN": {"a_A": 3.333, "c_A": 4.855}, "PBEsol": {"a_A": 3.343, "c_A": 4.787}, "LDA": {"a_A": 3.32, "c_A": 4.734}, "gap_eV": {"r²SCAN+rVV10": 2.95, "r²SCAN": 2.98, "PBEsol": 2.5, "LDA": 2.45, "HSE06": 3.75}, "lowest_sites_found": [{"what": "cation vacancy", "bonded_sites": ["N", "N", "N", "N"], "nearest_dopant_A": 3.1, "nearest_vacancy_A": 5.6}, {"what": "cation vacancy", "bonded_sites": ["N", "N", "N", "N"], "nearest_dopant_A": 3.1, "nearest_vacancy_A": 5.6}]}, "layered hexagonal (held flat)": {"r²SCAN+rVV10": {"a_A": 3.452, "c_A": 4.348, "c_over_a": 1.259, "mean_u": 0.5, "least_and_most_buckling_of_a_column_A": [0.0, 0.0], "volume_per_cation_site_A3": 22.44, "by_element": {"Al": {"coordination": 4.3, "bond_A": 1.964, "bader_charge_e": 2.51}, "Hf": {"coordination": 4.7, "bond_A": 2.086, "bader_charge_e": 2.35}, "Sc": {"coordination": 4.7, "bond_A": 2.112, "bader_charge_e": 1.89}, "N": {"coordination": 4.2, "bond_A": 2.012, "bader_charge_e": -2.23}}}, "r²SCAN": {"a_A": 3.457, "c_A": 4.357}, "PBEsol": {"a_A": 3.458, "c_A": 4.332}, "LDA": {"a_A": 3.432, "c_A": 4.29}, "gap_eV": {"r²SCAN+rVV10": 2.12, "r²SCAN": 2.15, "PBEsol": 1.71, "LDA": 1.66, "HSE06": 2.91}, "last_filled_and_first_empty_levels'_shifts_from_the_wurtzite_phase_eV": {"HSE06": [0.59, -0.24]}}, "rock salt": {"search": "PET-MAD relaxed 171 starts, of which 171 kept this phase, and r²SCAN+rVV10 refined 8.", "r²SCAN+rVV10": {"a_A": 4.254, "volume_per_cation_site_A3": 19.25, "by_element": {"Al": {"coordination": 5.7, "bond_A": 2.066, "bader_charge_e": 2.52}, "Sc": {"coordination": 5.8, "bond_A": 2.176, "bader_charge_e": 1.89}, "Hf": {"coordination": 5.8, "bond_A": 2.154, "bader_charge_e": 2.38}, "N": {"coordination": 5.5, "bond_A": 2.102, "bader_charge_e": -2.24}}}, "r²SCAN": {"a_A": 4.261}, "PBEsol": {"a_A": 4.252}, "LDA": {"a_A": 4.217}, "gap_eV": {"r²SCAN+rVV10": 0.99, "r²SCAN": 1.02, "PBEsol": 0.56, "LDA": 0.48, "HSE06": 1.69}, "last_filled_and_first_empty_levels'_shifts_from_the_wurtzite_phase_eV": {"HSE06": [0.41, -1.64]}, "lowest_sites_found": [{"what": "cation vacancy", "bonded_sites": ["N", "N", "N", "N", "N", "N"], "nearest_dopant_A": 3.0, "nearest_vacancy_A": 5.2}, {"what": "cation vacancy", "bonded_sites": ["N", "N", "N", "N", "N", "N"], "nearest_dopant_A": 3.0, "nearest_vacancy_A": 5.2}]}, "zinc blende": {"search": "PET-MAD relaxed 171 starts, of which 171 kept this phase, and r²SCAN+rVV10 refined 9.", "r²SCAN+rVV10": {"a_A": 4.577, "volume_per_cation_site_A3": 23.97, "by_element": {"Al": {"coordination": 4.0, "bond_A": 1.91, "bader_charge_e": 2.48}, "Sc": {"coordination": 4.0, "bond_A": 2.079, "bader_charge_e": 1.88}, "Hf": {"coordination": 4.1, "bond_A": 2.05, "bader_charge_e": 2.29}, "N": {"coordination": 3.7, "bond_A": 1.958, "bader_charge_e": -2.2}}}, "r²SCAN": {"a_A": 4.585}, "PBEsol": {"a_A": 4.579}, "LDA": {"a_A": 4.541}, "gap_eV": {"r²SCAN+rVV10": 1.96, "r²SCAN": 1.98, "PBEsol": 1.58, "LDA": 1.57, "HSE06": 2.66}, "last_filled_and_first_empty_levels'_shifts_from_the_wurtzite_phase_eV": {"HSE06": [0.44, -0.65]}, "lowest_sites_found": [{"what": "cation vacancy", "bonded_sites": ["N", "N", "N", "N"], "nearest_dopant_A": 3.2, "nearest_vacancy_A": 3.2}, {"what": "cation vacancy", "bonded_sites": ["N", "N", "N", "N"], "nearest_dopant_A": 3.2, "nearest_vacancy_A": 3.2}]}}, "r²SCAN+rVV10_structure_of_the_wurtzite_phase": {"cell_A": [[9.993, 0.0, 0.0], [0.0, 11.539, 0.0], [0.0, 0.0, 9.666]], "fractional_positions": {"Al": "0.9982 0.0028 0.0064; 0.1629 0.2520 0.0267; 0.9921 0.1535 0.2497; 0.9910 0.9995 0.5083; 0.9965 0.1602 0.7607; 0.0024 0.4876 0.0130; 0.1539 0.9212 0.2582; 0.0052 0.5022 0.4985; 0.1589 0.7558 0.5166; 0.9880 0.6723 0.7672; 0.1563 0.9215 0.7538; 0.3390 0.1631 0.2601; 0.5089 0.4047 0.2706; 0.5100 0.2395 0.5050; 0.3376 0.4988 0.0259; 0.4998 0.7569 0.0043; 0.5090 0.9225 0.2613; 0.5068 0.7602 0.5088; 0.5024 0.9160 0.7523; 0.8402 0.2440 0.0064; 0.6665 0.1615 0.2556; 0.6689 0.0034 0.5119; 0.8337 0.2333 0.5066; 0.6738 0.1603 0.7564; 0.8317 0.7571 0.0122; 0.8288 0.9268 0.2563; 0.6719 0.6800 0.7623; 0.8379 0.9186 0.7584", "Hf": "0.1570 0.2542 0.4625; 0.1701 0.4189 0.7357; 0.0019 0.6665 0.2366; 0.8379 0.4140 0.7168; 0.6708 0.4981 0.9799; 0.8292 0.7527 0.4943", "Sc": "0.1630 0.7536 0.9796; 0.3268 0.0021 0.0052; 0.4977 0.2539 0.9901; 0.3304 0.9859 0.4857; 0.3274 0.1606 0.7344; 0.5126 0.4211 0.7032; 0.3360 0.6833 0.2425; 0.3376 0.5062 0.4629; 0.3403 0.6751 0.7390; 0.6697 0.9984 0.9922; 0.8315 0.4041 0.2703; 0.6545 0.6594 0.2453", "N": "0.9934 0.9960 0.2009; 0.1643 0.2227 0.2246; 0.9844 0.1517 0.4457; 0.1621 0.4244 0.4932; 0.9954 0.0008 0.7033; 0.1450 0.2430 0.6895; 0.0023 0.1657 0.9585; 0.1704 0.4169 0.9628; 0.9871 0.4983 0.2032; 0.1614 0.7692 0.1922; 0.0102 0.6626 0.4525; 0.1380 0.9095 0.4536; 0.0016 0.5210 0.7022; 0.1448 0.7578 0.7196; 0.9802 0.6567 0.9665; 0.1518 0.9287 0.9468; 0.3326 0.9969 0.2320; 0.5013 0.2417 0.2124; 0.3418 0.1666 0.4648; 0.4986 0.3954 0.4678; 0.3297 0.9804 0.7060; 0.5156 0.2363 0.7054; 0.3156 0.1746 0.9530; 0.4889 0.4259 0.9428; 0.3672 0.5082 0.2244; 0.5034 0.7726 0.1967; 0.3314 0.6997 0.4728; 0.5195 0.9178 0.4571; 0.3370 0.5069 0.6908; 0.5207 0.7596 0.7044; 0.3449 0.6628 0.9667; 0.4952 0.9110 0.9455; 0.6663 0.0022 0.2074; 0.8319 0.2305 0.2015; 0.6696 0.1608 0.4539; 0.8636 0.3954 0.4877; 0.6707 0.9971 0.7130; 0.8341 0.2284 0.7012; 0.6807 0.1723 0.9490; 0.8519 0.4010 0.9463; 0.6605 0.4805 0.1948; 0.8308 0.7647 0.2142; 0.6571 0.6807 0.4525; 0.8283 0.9286 0.4544; 0.6818 0.5193 0.7470; 0.8337 0.7563 0.7101; 0.6682 0.6835 0.9665; 0.8487 0.9111 0.9524"}}, "run_times": ["one phase's search with PET-MAD, and its r²SCAN+rVV10 relaxations in our DFT code, 6 runs (94 atoms): 506 to 1,229 s each on 8 vCPUs (AMD EPYC).", "one route's r²SCAN+rVV10 relaxations and elastic bands in our DFT code, with starts and steps from PET-MAD (94 atoms): 894 s on 8 vCPUs (AMD EPYC).", "r²SCAN+rVV10 single points in our DFT code, with a search for lower electronic states and Bader charges (94 atoms): 460 s on 16 vCPUs (AMD EPYC).", "the phases, bands and saddle relaxed again in r²SCAN, in our DFT code, with steps from PET-MAD (94 atoms): 554 s on 8 vCPUs (AMD EPYC).", "r²SCAN single points in our DFT code, with a search for lower electronic states (94 atoms): 198 s on 16 vCPUs (AMD EPYC).", "the phases, bands and saddle relaxed again in PBEsol, in our DFT code, with steps from PET-MAD (94 atoms): 696 s on 8 vCPUs (AMD EPYC).", "PBEsol single points in our DFT code, with a search for lower electronic states (94 atoms): 95 s on 16 vCPUs (AMD EPYC).", "the phases, bands and saddle relaxed again in LDA, in our DFT code, with steps from PET-MAD (94 atoms): 292 s on 8 vCPUs (AMD EPYC).", "LDA single points in our DFT code, with a search for lower electronic states (94 atoms): 89 s on 16 vCPUs (AMD EPYC).", "HSE06 single points in our DFT code, with a search for lower electronic states (94 atoms): 61 s on one H200."]}